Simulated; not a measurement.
{"formula": "Cu2MnInS4", "space_group": "I-42m", "property": "magnetocrystalline anisotropy and orbital moments", "method": {"name": "r²SCAN with spin–orbit coupling, in the projected form, by second variation, summed by tetrahedra", "program": "dft", "known_error": "On 20 ferromagnetic metals in our tests, given their measured structures and orders, it had the measured easy direction for 16 and the anisotropy constant within a factor of two for 10, but another order can reverse its sign. r²SCAN has no unique form for spins that can tilt. On 60 random magnets with small cells, in the DFT code but with smearing, older PAW data and coarser k-meshes, the spin–orbit part in its multicollinear form, which we trust less, differed from the projected form's by a median of 21%, and had the other sign for 6. In the projected form, second variation came within 10% of self-consistent runs for 56 of the 58 of those that had both."}, "notes": ["The anisotropy is for 0 K, and includes the dipolar energy. We haven't tested the orbital moments against measurements.", "The remaining notes are on the crystal's structure and ground state.", "Without a U, r²SCAN can turn an insulating sulfide or selenide with moments into a metal, as r²SCAN did GaV₄S₈ in our tests, though most such metals had no gap in HSE06 either.", "r²SCAN can give a metal moments that are too large, or that the real one lacks, and can choose the wrong order."], "caution": "The crystal's structure or ground state is in some doubt; see the notes after the results.", "structure": {"cell": {"a": 5.453, "c": 10.813}, "sites": [["Cu", "4d", 0, 0.5, 0.25], ["Mn", "2a", 0, 0, 0], ["In", "2b", 0, 0, 0.5], ["S", "8i", 0.2402, 0.2402, 0.1353]], "relaxed_in": "r²SCAN", "starting_structure": "a calculated one from the Alexandria database"}, "values": {"anisotropy_constant_MJ_per_m3": -0.11, "anisotropy_energy_meV_per_magnetic_atom": -0.12, "easy_plane_at_right_angles_to": "c", "direction_is_clear_of_the_k_point_error": true, "field_that_turns_it_out_of_the_plane_T": 1.0, "spin_magnetisation_T": 0.29, "orbital_moments_μB": {"spins along c": {"Cu": 0.024, "S": -0.002}, "spins along a": {"Cu": 0.027, "S": -0.003}}}, "ground_state": {"method": "r²SCAN", "program": "dft", "energy_above_hull_meV_per_atom": 7, "magnetic_order": "ferromagnetic"}, "notes_on_the_results": {"notes": ["Spin–orbit coupling is added to the collinear state by second variation. In r²SCAN the spin moments within atomic spheres are Cu −0.16, Mn 3.96, S −0.04 μB.", "The spins lie in the plane at right angles to c. Along c they cost 0.115 meV per magnetic atom more, so K = −0.115 MJ/m³, to within about 0.037 from the k-points and how they are summed.", "In meV per magnetic atom, the energy along a less that along c is made of −0.090 from spin–orbit coupling in second variation with smearing, −0.018 from removing the smearing and −0.007 from the dipolar fields between the atoms (without a sample's shape). Half the change in each element's spin–orbit energy is Cu −0.162, Mn +0.022, In +0.024, S +0.031. That splits what two elements cause together equally between them, and would add up to the first part if second order were exact.", "Orbital moments are means over a site's atoms, projected on orthogonalised (Löwdin) atomic orbitals, in second variation, and positive where parallel to the atom's spin.", "As a magnet it has no easy axis, and so no magnetic hardness.", "The dipolar part is summed over the spin density of the run without spin–orbit coupling. It leaves out each atom's field on itself, taking an atom to be all the points that lie nearest to it. With touching spheres as the atoms, it would be −0.008 meV per magnetic atom, in place of −0.007.", "In its projected form, r²SCAN sees the spin density only along the direction that is being tested, so a tilt of the spins away from that direction has no exchange field.", "The finest k-mesh has 6,615 points. The directions' energies are summed on it by tetrahedra, which have no smearing but converge more slowly with the k-mesh. The density, the spin and orbital moments and the elements' shares have a Gaussian smearing of 0.1 eV. The PAW data and the cutoff, of 528 eV, are the defaults of the DFT code.", "The remaining notes are on the crystal's structure and ground state.", "The Mn ions lie on a symmetry axis and, by a rough count from the net moment, may have their d level partly filled. Uniform strains that split it led to no clearly lower state, but no run started from a Jahn–Teller distortion that alternates from ion to ion. So r²SCAN could have missed a gap that needs such a distortion, or an order of the orbitals or charges."]}, "run_times": {"this_property": ["r²SCAN single point (8 atoms, 245 k-points, spin-polarised): 23 s on 4 vCPUs (Intel Xeon).", "NumPy and SciPy, dipolar sum over the spin density: 4 s on 4 vCPUs (Intel Xeon).", "r²SCAN single point with force-theorem magnetic anisotropy, continued from the converged state, 2 runs (8 atoms, 245 k-points, spin-polarised): 2.0 min (1,960-point k-mesh for the non-self-consistent bands) and 4.2 min (6,615-point k-mesh for the non-self-consistent bands) on 4 vCPUs (Intel Xeon).", "Together these used 27 vCPU-minutes."]}}